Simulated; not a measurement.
{"formula": "MnIn2Br6Cl2", "space_group": "C2/m", "property": "relaxed structure and formation energy", "method": {"name": "r²SCAN+U+rVV10 (U = 1.7 eV on Mn)", "program": "dft", "known_error": "On oxides and halides with a U in our tests, it missed measured formation enthalpies by 0.03 eV per atom and volumes by 2% on average. Its competing phases and elements may have used any of our builds. Put on one zero, their energies agreed within 0.13 meV per atom in nine of ten, but about one magnetic run in fifty ended in another state."}, "notes": ["A learned potential took the relaxation's first steps, and DFT finished it. No distortion of lower symmetry was looked for, except any that an order of spins or orbitals brings, so the crystal may be unstable against one.", "The hull is built from a list of measured and predicted phases of these elements, in the same method. Most of those were relaxed by a learned potential and then loosely by DFT, which in a few left the potential's cell as it was.", "The energies of the metals with a U, and of O₂, F₂ and Cl₂, each have a shift that is fitted to measured formation enthalpies.", "A label such as Br1 counts that element's sites, in the structure's order.", "Our list of phases has no other structure of this formula, so none was compared.", "Its gap is called direct or indirect in the zone of the magnetic cell, which is twice as large as the crystal's primitive cell and folds its bands.", "In our tests on five chlorides and bromides, the gap in r²SCAN with a U was up to 1.5 eV too narrow.", "r²SCAN+U+rVV10 can choose the wrong magnetic order, or give one to a crystal that really has none."], "caution": "Some of these results are doubtful; see the notes after them.", "values": {"formation_energy_eV_per_atom": -1.087, "energy_above_hull_meV_per_atom": 92, "band_gap_eV": 2.67, "gap_is_direct": true, "least_direct_gap_eV": 2.67, "density_g_per_cm3": 4.0, "volume_Å3_per_atom": 31.52, "magnetic_order": "antiferromagnetic", "kind_of_order_is_decided_in_this_method": true, "net_moment_μB_per_formula_unit": 0.0, "dimensions_of_bonding": 1, "is_polar": false, "nearest_neighbours_Å": {"In–Cl": 2.42, "In–Br": 2.46, "Mn–Cl": 2.57}, "neighbours": {"Mn": "2 Cl at 2.57 Å and 4 Br at 2.70 Å [MnCl₂Br₄ octahedron]", "In": "1 Cl at 2.42 Å and 3 Br (1 at 2.46 and 2 at 2.55 Å) [InClBr₃ tetrahedron, angles 96 to 115°]", "Br1": "1 In at 2.46 Å", "Br2": "1 In at 2.55 Å and 1 Mn at 2.70 Å (In–Br–Mn 87°)", "Cl": "1 In at 2.42 Å and 1 Mn at 2.57 Å (In–Cl–Mn 125°)"}, "shortest_distances_of_other_pairs_Å": {"Mn–In": 3.61}, "lowest_mixture_of_other_formulas": [{"formula": "InBr3", "space_group": "C2/m", "share_of_atoms": 0.727, "formation_energy_eV_per_atom": -1.007, "structure_is_from": "the Materials Project"}, {"formula": "MnCl2", "space_group": "R-3m", "share_of_atoms": 0.273, "formation_energy_eV_per_atom": -1.635, "structure_is_from": "the Materials Project"}], "energy_above_that_mixture_meV_per_atom": 92}, "structure": {"cell": {"a": 14.033, "b": 7.738, "c": 6.411, "beta": 95.09}, "sites": [["Mn", "2a", 0, 0, 0], ["In", "4i", 0.1714, 0, 0.6121], ["Br", "4i", 0.3445, 0, 0.7145], ["Br", "8j", 0.0778, 0.2443, 0.7658], ["Cl", "4i", 0.1585, 0, 0.2339]], "relaxed_in": "r²SCAN+U+rVV10 (U = 1.7 eV on Mn)", "before_relaxation": {"source": "a calculated one from the Open Quantum Materials Database", "space_group": "C2/m", "cell": {"a": 12.592, "b": 10.348, "c": 6.407, "beta": 97.22}, "sites": [["Mn", "2a", 0, 0, 0], ["In", "4i", 0.202, 0, 0.6419], ["Br", "4i", 0.3963, 0, 0.7655], ["Br", "8j", 0.0908, 0.1833, 0.7807], ["Cl", "4i", 0.1766, 0, 0.2578]]}}, "notes_on_the_results": {"notes": ["The lowest orders that were compared lie within 1 meV per magnetic atom of each other, so in this method the crystal would order only below about 10 K, if at all, unless other pairs of spins couple more strongly.", "The crystal's relaxation moved far from the starting structure.", "Through its 4 Br and 2 Cl, Mn shares edges with 2 In, and corners with 2 In. Through its 3 Br and 1 Cl, In shares an edge with 1 Mn, and a corner with 1 Mn.", "The strongest bonds, judged by their lengths, form chains, and the shortest contact between those is Br–Br at 3.81 Å.", "The formation energy is relative to Mn's fitted energy, fcc In, solid Br₂ and Cl₂'s fitted energy.", "Occupations of the d shells' natural orbitals, out of 1 for each spin, with U = 1.7 eV on Mn: Mn, majority 1.00 × 4, 0.99 and minority 0.10, 0.09, 0.02 × 3."]}, "run_times": {"relaxation_and_ground_state": ["The learned potential PET-OMat, first guess at the structure, which DFT may not use (11 atoms): 13 s on 4 vCPUs (Intel Xeon).", "r²SCAN+U+rVV10 single point, 4 runs (11 atoms, spin-polarised): from 15 s (30 k-points, light settings) to 25 s (30 k-points) on 4 vCPUs (Intel Xeon), summing to 78 s.", "r²SCAN+U+rVV10 single point, 10 runs (spin-polarised, light settings): from 7 s (11 atoms, 48 k-points) to 27 s (22 atoms, 32 k-points) on 16 vCPUs (Intel Xeon), summing to 2.2 min.", "r²SCAN+U+rVV10 relaxation, 5 runs (spin-polarised): from 7 s (11 atoms, 30 k-points, 2 steps) to 53 s (22 atoms, 64 k-points, 2 steps) on 16 vCPUs (Intel Xeon), summing to 2.1 min.", "r²SCAN+U+rVV10 single point with band energies, 2 runs (22 atoms, 64 k-points, spin-polarised): 38 s (bands at 7 k-points) and 67 s (bands at 68 k-points) on 16 vCPUs (Intel Xeon).", "Together these used 1.7 vCPU-hours."]}}